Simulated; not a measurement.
{"series": "on bare monoclinic HfO₂(-111): M(C₅H₅)(NMe₂)₃ dissociates at its bond to NMe₂", "what_changes": "the central atom M", "about": "These values are gathered from the members' own records, and the series may have further members that aren't given here. A pair of members is compared in the methods that have both. The methods disagree on it if two put it in opposite orders, each by more than any stated margin, and it's otherwise too close to tell if one is within that margin. Signs are counted likewise. A percentage is null where the mean size is within the margin. Agreement between methods doesn't show that they're right.", "quantities": [{"quantity": "the adsorption energy, in eV", "methods_and_checks": ["Plane-wave PAW DFT on slabs in the DFT code, with no zero-point terms. A learned potential proposed the structures, r²SCAN+rVV10 converged them, and any other method is a single point on those. This sort of step missed our check against measurements. Against 2 measured activation energies of water's and methanol's sticking on Si(001), with zero-point terms added, r²SCAN+rVV10 was off by 0.45 eV on average (123% of their mean size), and too low in each. On the same structures the error was 0.27 eV (74%) in HSE06-D3(BJ), 0.33 eV (92%) in rev-vdW-DF2, 0.15 eV (40%) in RPBE. An apparent activation energy of sticking is only a rough measure of the saddle's energy from the gas. No precursor was checked. RPBE has no dispersion term, so can put a state that dispersion binds, as it does a large adsorbed molecule, far too high. The methods' agreement is therefore also counted without it."], "members": [{"member": "Hf", "note": "Its own record lists a doubt. Its path starts with one bond already parted, for which no saddle was located.", "r²SCAN+rVV10": -3.05, "HSE06-D3(BJ)": -3.21, "rev-vdW-DF2": -2.34, "RPBE": 0.98, "ωB97M-V": -3.44}, {"member": "Zr", "note": "Its own record lists a doubt. ", "r²SCAN+rVV10": -2.91, "HSE06-D3(BJ)": -3.05, "rev-vdW-DF2": -2.19, "RPBE": 1.27, "ωB97M-V": -3.16}], "agreement": {"margin": 0.03, "all methods but RPBE": {"on_each_member's_sign": {"agree": 2, "disagree": 0}, "on_each_pair's_order": {"agree": 1, "disagree": 0}}, "all methods": {"on_each_member's_sign": {"agree": 0, "disagree": 2}, "on_each_pair's_order": {"agree": 1, "disagree": 0}}, "HSE06-D3(BJ) against r²SCAN+rVV10": {"on_each_member's_sign": {"agree": 2, "disagree": 0}, "on_each_pair's_order": {"agree": 1, "disagree": 0}, "mean_difference": -0.15, "mean_absolute_difference_as_percent_of_the_mean_size": 5.0, "mean_absolute_difference_in_changes_between_members_as_percent_of_their_mean_size": 14.3}, "rev-vdW-DF2 against r²SCAN+rVV10": {"on_each_member's_sign": {"agree": 2, "disagree": 0}, "on_each_pair's_order": {"agree": 1, "disagree": 0}, "mean_difference": 0.715, "mean_absolute_difference_as_percent_of_the_mean_size": 24.0, "mean_absolute_difference_in_changes_between_members_as_percent_of_their_mean_size": 7.1}, "ωB97M-V against r²SCAN+rVV10": {"on_each_member's_sign": {"agree": 2, "disagree": 0}, "on_each_pair's_order": {"agree": 1, "disagree": 0}, "mean_difference": -0.32, "mean_absolute_difference_as_percent_of_the_mean_size": 10.7, "mean_absolute_difference_in_changes_between_members_as_percent_of_their_mean_size": 100.0}, "RPBE against r²SCAN+rVV10": {"on_each_member's_sign": {"agree": 0, "disagree": 2}, "on_each_pair's_order": {"agree": 1, "disagree": 0}, "mean_difference": 4.1, "mean_absolute_difference_as_percent_of_the_mean_size": 137.8, "mean_absolute_difference_in_changes_between_members_as_percent_of_their_mean_size": 107.1}}}, {"quantity": "the reaction energy, in eV", "methods_and_checks": ["Plane-wave PAW DFT on slabs in the DFT code, with no zero-point terms. A learned potential proposed the structures, r²SCAN+rVV10 converged them, and any other method is a single point on those. This sort of step missed our check against measurements. Against 2 measured activation energies of water's and methanol's sticking on Si(001), with zero-point terms added, r²SCAN+rVV10 was off by 0.45 eV on average (123% of their mean size), and too low in each. On the same structures the error was 0.27 eV (74%) in HSE06-D3(BJ), 0.33 eV (92%) in rev-vdW-DF2, 0.15 eV (40%) in RPBE. An apparent activation energy of sticking is only a rough measure of the saddle's energy from the gas. No precursor was checked. RPBE has no dispersion term, so can put a state that dispersion binds, as it does a large adsorbed molecule, far too high. The methods' agreement is therefore also counted without it."], "members": [{"member": "Hf", "note": "Its own record lists a doubt.", "r²SCAN+rVV10": -3.9, "HSE06-D3(BJ)": -4.19, "rev-vdW-DF2": -3.19, "RPBE": -0.04, "ωB97M-V": -4.24}, {"member": "Zr", "note": "Its own record lists a doubt. ", "r²SCAN+rVV10": -3.69, "HSE06-D3(BJ)": -3.97, "rev-vdW-DF2": -2.92, "RPBE": 0.63, "ωB97M-V": -4.06}], "agreement": {"margin": 0.03, "all methods but RPBE": {"on_each_member's_sign": {"agree": 2, "disagree": 0}, "on_each_pair's_order": {"agree": 1, "disagree": 0}}, "all methods": {"on_each_member's_sign": {"agree": 1, "disagree": 1}, "on_each_pair's_order": {"agree": 1, "disagree": 0}}, "HSE06-D3(BJ) against r²SCAN+rVV10": {"on_each_member's_sign": {"agree": 2, "disagree": 0}, "on_each_pair's_order": {"agree": 1, "disagree": 0}, "mean_difference": -0.285, "mean_absolute_difference_as_percent_of_the_mean_size": 7.5, "mean_absolute_difference_in_changes_between_members_as_percent_of_their_mean_size": 4.8}, "rev-vdW-DF2 against r²SCAN+rVV10": {"on_each_member's_sign": {"agree": 2, "disagree": 0}, "on_each_pair's_order": {"agree": 1, "disagree": 0}, "mean_difference": 0.74, "mean_absolute_difference_as_percent_of_the_mean_size": 19.5, "mean_absolute_difference_in_changes_between_members_as_percent_of_their_mean_size": 28.6}, "ωB97M-V against r²SCAN+rVV10": {"on_each_member's_sign": {"agree": 2, "disagree": 0}, "on_each_pair's_order": {"agree": 1, "disagree": 0}, "mean_difference": -0.355, "mean_absolute_difference_as_percent_of_the_mean_size": 9.4, "mean_absolute_difference_in_changes_between_members_as_percent_of_their_mean_size": 14.3}, "RPBE against r²SCAN+rVV10": {"on_each_member's_sign": {"agree": 1, "disagree": 1}, "on_each_pair's_order": {"agree": 1, "disagree": 0}, "mean_difference": 4.09, "mean_absolute_difference_as_percent_of_the_mean_size": 107.8, "mean_absolute_difference_in_changes_between_members_as_percent_of_their_mean_size": 219.0}}}]}